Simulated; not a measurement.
{"formula": "C4H6N4O7", "space_group": "P-1", "property": "relaxed structure and formation energy", "method": {"name": "r²SCAN+rVV10", "program": "dft", "known_error": "On molecular and organic crystals with hydrogen in our tests, none with a Hubbard U, it put 14 formation energies 0.1 eV per atom below their measured enthalpies, and made volumes 5% too small, on average. Its competing phases and elements may have used any of our builds. Put on one zero, their energies agreed within 0.13 meV per atom in nine of ten, but about one magnetic run in fifty ended in another state."}, "notes": ["The hull is built from a list of measured and predicted phases of these elements, in the same method. Most of those were relaxed by a learned potential and then loosely by DFT, which in a few left the potential's cell as it was.", "The formation energy leaves out zero-point energy, which matters with so much hydrogen, and in our tests those of compounds rich in N–H bonds lay 0.06 to 0.19 eV per atom below their measured enthalpies.", "The cohesive energy is relative to free atoms, and not to free molecules.", "An organic compound can lie far above the hull and still keep, since its bonds change only over high barriers.", "The groups are judged by their atoms' distances, and leave out bonds to metals.", "A label such as C1 counts that element's sites, in the structure's order.", "The formation energy is relative to graphite, H₂ molecules, O₂ molecules and N₂ molecules.", "Our list of phases has no other structure of this formula, so none was compared.", "In a crystal of molecules, the gap in r²SCAN+rVV10 was typically 35 to 45% narrower than by G₀W₀ in our tests."], "structure": {"cell": {"a": 5.99, "b": 7.463, "c": 8.696, "alpha": 81.23, "beta": 87.52, "gamma": 88.48}, "sites": [["C", "2i", 0.1033, 0.1938, 0.2354], ["C", "2i", 0.2524, 0.0541, 0.3226], ["C", "2i", 0.303, 0.8866, 0.2459], ["C", "2i", 0.3908, 0.7324, 0.364], ["H", "2i", 0.1521, 0.837, 0.2014], ["H", "2i", 0.1705, 0.014, 0.4366], ["H", "2i", 0.4056, 0.1215, 0.3439], ["H", "2i", 0.4241, 0.9143, 0.1482], ["H", "2i", 0.4322, 0.5081, 0.6254], ["H", "2i", 0.4527, 0.383, 0.8108], ["O", "2i", 0.014, 0.503, 0.7567], ["O", "2i", 0.144, 0.3503, 0.4469], ["O", "2i", 0.1626, 0.1564, 0.9764], ["O", "2i", 0.1901, 0.0075, 0.695], ["O", "2i", 0.2505, 0.7774, 0.8744], ["O", "2i", 0.3207, 0.3843, 0.0519], ["O", "2i", 0.3467, 0.7257, 0.5055], ["N", "2i", 0.0742, 0.3655, 0.3175], ["N", "2i", 0.1357, 0.8708, 0.7805], ["N", "2i", 0.1996, 0.2546, 0.0713], ["N", "2i", 0.492, 0.3961, 0.6958]], "relaxed_in": "r²SCAN+rVV10", "before_relaxation": {"source": "a measured one from the Crystallography Open Database", "space_group": "P-1", "cell": {"a": 6.108, "b": 7.537, "c": 8.854, "alpha": 80.73, "beta": 87.5, "gamma": 88.36}, "sites": [["C", "2i", 0.1049, 0.1933, 0.2357], ["C", "2i", 0.2498, 0.0529, 0.3242], ["C", "2i", 0.2997, 0.887, 0.2493], ["C", "2i", 0.3912, 0.7347, 0.3653], ["H", "2i", 0.17, 0.842, 0.2123], ["H", "2i", 0.173, 0.019, 0.4216], ["H", "2i", 0.38, 0.112, 0.3408], ["H", "2i", 0.405, 0.912, 0.1609], ["H", "2i", 0.434, 0.484, 0.638], ["H", "2i", 0.46, 0.372, 0.7944], ["O", "2i", 0.01, 0.5061, 0.7624], ["O", "2i", 0.1397, 0.3479, 0.4416], ["O", "2i", 0.1612, 0.1595, 0.9801], ["O", "2i", 0.1851, 0.0049, 0.6977], ["O", "2i", 0.2402, 0.7757, 0.8758], ["O", "2i", 0.3285, 0.3765, 0.0579], ["O", "2i", 0.3491, 0.7258, 0.5042], ["N", "2i", 0.0756, 0.3621, 0.3126], ["N", "2i", 0.129, 0.8689, 0.7818], ["N", "2i", 0.2026, 0.2525, 0.0752], ["N", "2i", 0.4899, 0.39, 0.6941]]}}, "values": {"formation_energy_eV_per_atom": -0.282, "energy_above_hull_meV_per_atom": 616, "cohesive_energy_eV_per_atom": 4.28, "band_gap_eV": 2.11, "gap_is_direct": true, "least_direct_gap_eV": 2.11, "density_g_per_cm3": 1.92, "volume_Å3_per_atom": 9.14, "magnetic_order": "none", "covalent_groups_of_non_metals_per_formula_unit": {"C4H6N4O7": 1}, "dimensions_of_bonding": 0, "is_polar": false, "nearest_neighbours_Å": {"H–N": 1.01, "C–H": 1.09, "O–N": 1.21, "C–O": 1.24, "C–C": 1.49}, "neighbours": {"C1": "1 C at 1.49 Å and 3 N (1 at 1.52, 1 at 1.54 and 1 at 1.56 Å)", "C2 and C3": "2 H at 1.09 Å (106 to 107° apart) and 2 C at 1.49 to 1.52 Å (C–C–C 110 to 115°)", "C4": "1 O at 1.24 Å, 1 N at 1.33 Å (O–C–N 123°) and 1 C at 1.52 Å", "H1, H2, H3 and H4": "1 C at 1.09 Å", "H5": "1 N at 1.02 Å, facing 1 O at 1.86 Å (N–H···O 174°)", "H6": "1 N at 1.01 Å, facing 1 O at 2.21 Å (N–H···O 171°)", "O1, O2, O3, O4, O5 and O6": "1 N at 1.21 Å", "O7": "1 C at 1.24 Å", "N1, N2 and N3": "2 O at 1.21 Å (127 to 128° apart) and 1 C at 1.52 to 1.56 Å", "N4": "2 H at 1.01 and 1.02 Å (118° apart) and 1 C at 1.33 Å"}, "lowest_mixture_of_other_formulas": [{"formula": "NH4HCO3", "space_group": "Pccn", "share_of_atoms": 0.397, "formation_energy_eV_per_atom": -0.965, "structure_is_from": "the Materials Project"}, {"formula": "C3H3O3N3", "space_group": "C2/c", "share_of_atoms": 0.349, "formation_energy_eV_per_atom": -0.711, "structure_is_from": "the Materials Project"}, {"formula": "CO2", "space_group": "Pa-3", "share_of_atoms": 0.191, "formation_energy_eV_per_atom": -1.384, "structure_is_from": "the Materials Project"}, {"formula": "N2", "space_group": "P4_2/mnm", "share_of_atoms": 0.064, "formation_energy_eV_per_atom": -0.047, "structure_is_from": "the Materials Project"}], "energy_above_that_mixture_meV_per_atom": 616}, "measured": ["Measured at 100 K: a = 6.108 Å, b = 7.537 Å, c = 8.854 Å, α = 80.73°, β = 87.50° and γ = 88.36° (Axthammer et al., Dalton transactions, 2016; COD 7041098). The relaxed volume is 4.5% smaller. In the measured cell, the relaxed fractional coordinates put every atom but H within 0.09 Å of its measured place, and every H within 0.20 Å. A measured place of H is often rough, above all where it was found with X-rays, which hardly see H and put it too near the atom that it is bonded to.", "Measured: volume 9.57 Å³/atom (100 K, diffraction)."], "notes_on_the_results": {"notes": ["DFT reaches this structure both by itself and after a learned potential has taken the relaxation's first steps. No distortion of lower symmetry was looked for, except any that an order of spins or orbitals brings, so the crystal may be unstable against one.", "The strongest bonds, judged by their lengths, form separate C₄H₆O₇N₄ groups, and the shortest contact between those is H–O at 1.86 Å. Between atoms other than H it is O–O at 2.82 Å.", "The relaxed crystal is itself among the listed phases, and the Materials Project or the COD lists a sample in its space group.", "No moments survive from a start with parallel spins.", "The band gap is direct, at a point near k = (0.22, 0.11, 0.06). The valence bands are as high at Γ, to within 0.01 eV. The conduction bands are as low at the zone-boundary point k = (0.5, 0, 0), to within 0.01 eV. Here k is in the reciprocal axes of the conventional cell."]}, "run_times": {"relaxation_and_ground_state": ["The learned potential PET-MAD, first guess at the structure, which DFT may not use (42 atoms): 39 s on 4 vCPUs (AMD EPYC).", "r²SCAN+rVV10 single point, 2 runs (42 atoms, 24 k-points, spin-polarised): 14 to 20 s each on 16 vCPUs (Intel Xeon).", "r²SCAN+rVV10 relaxation, 4 runs (42 atoms): from 13 s (18 k-points, 7 steps) to 29 s (24 k-points, 13 steps) on 16 vCPUs (Intel Xeon), summing to 80 s.", "r²SCAN+rVV10 single point with band energies, 2 runs (42 atoms, 24 k-points): 13 s (bands at 30 k-points) and 28 s (bands at 105 k-points) on 16 vCPUs (Intel Xeon).", "Together these used 44 vCPU-minutes."]}}